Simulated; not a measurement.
{"material": "amorphous B₂Ca₂O₅ on GaN", "family": "amorphous insulators on GaN and silicon carbide", "design": {"channel": "GaN", "host": "Ca", "guest": "B", "share": 0.5, "nitrogen": 0}, "what": "one periodic stack of amorphous B₂Ca₂O₅ and GaN(0001), with two interfaces", "formula": "Ca28Ga120B28H18N120O79", "method": "Quenched from the melt with the learned potential PET-MAD, and partly relaxed in r²SCAN with the channel's inner planes held. The barriers use this stack's line-up, HSE06 edges for the channel, and dielectric-dependent PBE0 edges for the vibrating glass. The channel is two mirrored halves, whose backs are capped with hydrogen and face each other across a gap.", "check_against_measurements": {"summary": "Barriers for holes were compared with 18 photoemission values from three groups, mostly of simple oxides on GaN. A change of insulator within one group's values was 0.63 eV off, against 1.03 eV for predicting no change, but among the metal oxides alone it was hardly better than predicting no change. Barriers for electrons failed the same check (1.6 eV off, no better than no change), and oxynitrides, the interface's own dipole and the other properties are unchecked.", "properties": {"barrier for holes": {"bar": "missed, with an error in a change of 0.63 eV, where 0.5 was allowed and predicting no change gives 1.03", "least_change_taken_as_resolved": "0.65 eV"}}, "failed": {"barrier for electrons": "an error in a change of 1.63 eV, against a bar of 0.50 and 1.60 for predicting no change"}}, "known_limit": "Against 12 measured cases on GaN and SiC, ten of this method's conduction edges were within about 0.8 eV, as often high as low. MgO's was about 3 eV too low, and that of an oxide of Al and Ti 1.5 eV too high. So a change in the barrier for electrons between insulators was no better than predicting none.", "caveats": ["By our own rule, a cell is partly crystallised if its cations' strongest Bragg peak is over half a perfect crystal's. Glassy ones have 0.15 to 0.4 of it, and some lie between.", "The hybrid's gaps of these glasses can miss those of real films by about 2 eV either way. Silica's is 9.9 eV against a measured 8.9 (Afanas'ev and Stesmans, 2000), and MgO's barriers on GaN are 2.3 eV for holes and 0.1 for electrons, against a measured 1.2 and 2.8 (Supardan and colleagues, 2019)."], "quench_ps": 14.1, "partly_crystallised": false, "strongest_bragg_peak_of_the_cations": 0.177, "barriers_ev": {"electrons": 2.908, "holes": 1.183}, "r2scan_gap_at_one_k_point_ev": 1.732, "largest_force_left_ev_angstrom": 0.13, "structure_from_learned_potential": {"lattice_angstrom": [[9.567, 5.524, 0.0], [-9.567, 5.524, 0.0], [0.0, 0.0, 49.95]], "sites_fractional": [["Ga", 0.0019, 0.5006, 0.5601], ["Ga", 0.1639, 0.8238, 0.5639], ["Ga", 0.9989, 0.9914, 0.5628], ["Ga", 0.1571, 0.3237, 0.5614], ["Ga", 0.335, 0.6665, 0.5598], ["Ga", 0.3343, 0.1619, 0.564], ["Ga", 0.4919, 0.4915, 0.5632], ["Ga", 0.6663, 0.8286, 0.5539], ["Ga", 0.4966, 0.9939, 0.5605], ["Ga", 0.6675, 0.3389, 0.5659], ["Ga", 0.8319, 0.6677, 0.5599], ["Ga", 0.834, 0.1688, 0.5623], ["N", 0.1694, 0.6657, 0.5478], ["N", 0.3286, 0.9917, 0.5495], ["N", 0.1641, 0.1598, 0.5499], ["N", 0.3255, 0.4934, 0.5494], ["N", 0.5017, 0.8316, 0.5468], ["N", 0.4995, 0.3295, 0.5497], ["N", 0.6596, 0.6589, 0.5476], ["N", 0.8342, 0.9989, 0.5497], ["N", 0.6648, 0.1669, 0.5509], ["N", 0.8324, 0.4999, 0.5495], ["N", 0.0027, 0.8304, 0.5486], ["N", 0.997, 0.3316, 0.5478], ["Ga", 0.1668, 0.6674, 0.5093], ["Ga", 0.3315, 0.9988, 0.5104], ["Ga", 0.1673, 0.1658, 0.5104], ["Ga", 0.3324, 0.4986, 0.5101], ["Ga", 0.4987, 0.8334, 0.508], ["Ga", 0.5002, 0.3322, 0.5108], ["Ga", 0.6653, 0.6633, 0.5086], ["Ga", 0.8359, 0.0023, 0.5093], ["Ga", 0.6666, 0.168, 0.5108], ["Ga", 0.8324, 0.4988, 0.5101], ["Ga", 0.0015, 0.8334, 0.5098], ["Ga", 0.0003, 0.3336, 0.5093], ["N", 0.0, 0.5, 0.4969], ["N", 0.1667, 0.8333, 0.4969], ["N", 0.0, 0.0, 0.4969], ["N", 0.1667, 0.3333, 0.4969], ["N", 0.3333, 0.6667, 0.4969], ["N", 0.3333, 0.1667, 0.4969], ["N", 0.5, 0.5, 0.4969], ["N", 0.6667, 0.8333, 0.4969], ["N", 0.5, 0.0, 0.4969], ["N", 0.6667, 0.3333, 0.4969], ["N", 0.8333, 0.6667, 0.4969], ["N", 0.8333, 0.1667, 0.4969], ["Ga", 0.0, 0.5, 0.4577], ["Ga", 0.1667, 0.8333, 0.4577], ["Ga", 0.0, 0.0, 0.4577], ["Ga", 0.1667, 0.3333, 0.4577], ["Ga", 0.3333, 0.6667, 0.4577], ["Ga", 0.3333, 0.1667, 0.4577], ["Ga", 0.5, 0.5, 0.4577], ["Ga", 0.6667, 0.8333, 0.4577], ["Ga", 0.5, 0.0, 0.4577], ["Ga", 0.6667, 0.3333, 0.4577], ["Ga", 0.8333, 0.6667, 0.4577], ["Ga", 0.8333, 0.1667, 0.4577], ["N", 0.1667, 0.6667, 0.4449], ["N", 0.3333, 1.0, 0.4449], ["N", 0.1667, 0.1667, 0.4449], ["N", 0.3333, 0.5, 0.4449], ["N", 0.5, 0.8333, 0.4449], ["N", 0.5, 0.3333, 0.4449], ["N", 0.6667, 0.6667, 0.4449], ["N", 0.8333, 1.0, 0.4449], ["N", 0.6667, 0.1667, 0.4449], ["N", 0.8333, 0.5, 0.4449], ["N", 0.0, 0.8333, 0.4449], ["N", 1.0, 0.3333, 0.4449], ["Ga", 0.1667, 0.6667, 0.4057], ["Ga", 0.3333, 1.0, 0.4057], ["Ga", 0.1667, 0.1667, 0.4057], ["Ga", 0.3333, 0.5, 0.4057], ["Ga", 0.5, 0.8333, 0.4057], ["Ga", 0.5, 0.3333, 0.4057], ["Ga", 0.6667, 0.6667, 0.4057], ["Ga", 0.8333, 1.0, 0.4057], ["Ga", 0.6667, 0.1667, 0.4057], ["Ga", 0.8333, 0.5, 0.4057], ["Ga", 0.0, 0.8333, 0.4057], ["Ga", 1.0, 0.3333, 0.4057], ["N", 0.0, 0.5, 0.3929], ["N", 0.1667, 0.8333, 0.3929], ["N", 0.0, 0.0, 0.3929], ["N", 0.1667, 0.3333, 0.3929], ["N", 0.3333, 0.6667, 0.3929], ["N", 0.3333, 0.1667, 0.3929], ["N", 0.5, 0.5, 0.3929], ["N", 0.6667, 0.8333, 0.3929], ["N", 0.5, 0.0, 0.3929], ["N", 0.6667, 0.3333, 0.3929], ["N", 0.8333, 0.6667, 0.3929], ["N", 0.8333, 0.1667, 0.3929], ["Ga", 0.0, 0.5, 0.3537], ["Ga", 0.1667, 0.8333, 0.3537], ["Ga", 0.0, 0.0, 0.3537], ["Ga", 0.1667, 0.3333, 0.3537], ["Ga", 0.3333, 0.6667, 0.3537], ["Ga", 0.3333, 0.1667, 0.3537], ["Ga", 0.5, 0.5, 0.3537], ["Ga", 0.6667, 0.8333, 0.3537], ["Ga", 0.5, 0.0, 0.3537], ["Ga", 0.6667, 0.3333, 0.3537], ["Ga", 0.8333, 0.6667, 0.3537], ["Ga", 0.8333, 0.1667, 0.3537], ["N", 0.1667, 0.6667, 0.3409], ["N", 0.3333, 1.0, 0.3409], ["N", 0.1667, 0.1667, 0.3409], ["N", 0.3333, 0.5, 0.3409], ["N", 0.5, 0.8333, 0.3409], ["N", 0.5, 0.3333, 0.3409], ["N", 0.6667, 0.6667, 0.3409], ["N", 0.8333, 1.0, 0.3409], ["N", 0.6667, 0.1667, 0.3409], ["N", 0.8333, 0.5, 0.3409], ["N", 0.0, 0.8333, 0.3409], ["N", 1.0, 0.3333, 0.3409], ["H", 0.3333, 1.0, 0.3205], ["H", 0.1667, 0.1667, 0.3205], ["H", 0.3333, 0.5, 0.3205], ["H", 0.5, 0.8333, 0.3205], ["H", 0.6667, 0.6667, 0.3205], ["H", 0.6667, 0.1667, 0.3205], ["H", 0.8333, 0.5, 0.3205], ["H", 0.0, 0.8333, 0.3205], ["H", 1.0, 0.3333, 0.3205], ["Ga", 0.995, 0.5012, 0.0003], ["Ga", 0.1643, 0.8389, 0.9991], ["Ga", 0.9986, 0.9953, 0.0004], ["Ga", 0.1559, 0.327, 0.0003], ["Ga", 0.3288, 0.6659, 0.002], ["Ga", 0.3317, 0.1708, 0.9984], ["Ga", 0.4975, 0.497, 0.001], ["Ga", 0.6641, 0.8355, 0.0008], ["Ga", 0.4999, 0.9966, 0.0009], ["Ga", 0.6629, 0.3314, 0.0012], ["Ga", 0.8333, 0.6621, 0.9995], ["Ga", 0.8334, 0.1687, 0.0011], ["N", 0.1644, 0.6704, 0.0118], ["N", 0.3349, 0.0029, 0.0121], ["N", 0.1621, 0.1643, 0.013], ["N", 0.3271, 0.4954, 0.0125], ["N", 0.4959, 0.829, 0.0141], ["N", 0.4971, 0.334, 0.0135], ["N", 0.6658, 0.667, 0.0115], ["N", 0.8335, 0.9999, 0.0129], ["N", 0.665, 0.1641, 0.0131], ["N", 0.8281, 0.4964, 0.0141], ["N", 0.9959, 0.8288, 0.0134], ["N", 0.9973, 0.3372, 0.0138], ["Ga", 0.1659, 0.6676, 0.0517], ["Ga", 0.3335, 0.0008, 0.0514], ["Ga", 0.1665, 0.1663, 0.0518], ["Ga", 0.3323, 0.4987, 0.052], ["Ga", 0.4998, 0.8331, 0.0527], ["Ga", 0.4993, 0.3329, 0.0522], ["Ga", 0.6673, 0.6668, 0.0515], ["Ga", 0.8341, 0.0002, 0.052], ["Ga", 0.6667, 0.1665, 0.0521], ["Ga", 0.8326, 0.4995, 0.0524], ["Ga", 0.9995, 0.8325, 0.052], ["Ga", 0.9999, 0.3342, 0.0523], ["N", 0.0, 0.5, 0.0648], ["N", 0.1667, 0.8333, 0.0648], ["N", 0.0, 0.0, 0.0648], ["N", 0.1667, 0.3333, 0.0648], ["N", 0.3333, 0.6667, 0.0648], ["N", 0.3333, 0.1667, 0.0648], ["N", 0.5, 0.5, 0.0648], ["N", 0.6667, 0.8333, 0.0648], ["N", 0.5, 0.0, 0.0648], ["N", 0.6667, 0.3333, 0.0648], ["N", 0.8333, 0.6667, 0.0648], ["N", 0.8333, 0.1667, 0.0648], ["Ga", 0.0, 0.5, 0.104], ["Ga", 0.1667, 0.8333, 0.104], ["Ga", 0.0, 0.0, 0.104], ["Ga", 0.1667, 0.3333, 0.104], ["Ga", 0.3333, 0.6667, 0.104], ["Ga", 0.3333, 0.1667, 0.104], ["Ga", 0.5, 0.5, 0.104], ["Ga", 0.6667, 0.8333, 0.104], ["Ga", 0.5, 0.0, 0.104], ["Ga", 0.6667, 0.3333, 0.104], ["Ga", 0.8333, 0.6667, 0.104], ["Ga", 0.8333, 0.1667, 0.104], ["N", 0.1667, 0.6667, 0.1168], ["N", 0.3333, 1.0, 0.1168], ["N", 0.1667, 0.1667, 0.1168], ["N", 0.3333, 0.5, 0.1168], ["N", 0.5, 0.8333, 0.1168], ["N", 0.5, 0.3333, 0.1168], ["N", 0.6667, 0.6667, 0.1168], ["N", 0.8333, 1.0, 0.1168], ["N", 0.6667, 0.1667, 0.1168], ["N", 0.8333, 0.5, 0.1168], ["N", 0.0, 0.8333, 0.1168], ["N", 1.0, 0.3333, 0.1168], ["Ga", 0.1667, 0.6667, 0.156], ["Ga", 0.3333, 1.0, 0.156], ["Ga", 0.1667, 0.1667, 0.156], ["Ga", 0.3333, 0.5, 0.156], ["Ga", 0.5, 0.8333, 0.156], ["Ga", 0.5, 0.3333, 0.156], ["Ga", 0.6667, 0.6667, 0.156], ["Ga", 0.8333, 1.0, 0.156], ["Ga", 0.6667, 0.1667, 0.156], ["Ga", 0.8333, 0.5, 0.156], ["Ga", 0.0, 0.8333, 0.156], ["Ga", 1.0, 0.3333, 0.156], ["N", 0.0, 0.5, 0.1688], ["N", 0.1667, 0.8333, 0.1688], ["N", 0.0, 0.0, 0.1688], ["N", 0.1667, 0.3333, 0.1688], ["N", 0.3333, 0.6667, 0.1688], ["N", 0.3333, 0.1667, 0.1688], ["N", 0.5, 0.5, 0.1688], ["N", 0.6667, 0.8333, 0.1688], ["N", 0.5, 0.0, 0.1688], ["N", 0.6667, 0.3333, 0.1688], ["N", 0.8333, 0.6667, 0.1688], ["N", 0.8333, 0.1667, 0.1688], ["Ga", 0.0, 0.5, 0.208], ["Ga", 0.1667, 0.8333, 0.208], ["Ga", 0.0, 0.0, 0.208], ["Ga", 0.1667, 0.3333, 0.208], ["Ga", 0.3333, 0.6667, 0.208], ["Ga", 0.3333, 0.1667, 0.208], ["Ga", 0.5, 0.5, 0.208], ["Ga", 0.6667, 0.8333, 0.208], ["Ga", 0.5, 0.0, 0.208], ["Ga", 0.6667, 0.3333, 0.208], ["Ga", 0.8333, 0.6667, 0.208], ["Ga", 0.8333, 0.1667, 0.208], ["N", 0.1667, 0.6667, 0.2208], ["N", 0.3333, 1.0, 0.2208], ["N", 0.1667, 0.1667, 0.2208], ["N", 0.3333, 0.5, 0.2208], ["N", 0.5, 0.8333, 0.2208], ["N", 0.5, 0.3333, 0.2208], ["N", 0.6667, 0.6667, 0.2208], ["N", 0.8333, 1.0, 0.2208], ["N", 0.6667, 0.1667, 0.2208], ["N", 0.8333, 0.5, 0.2208], ["N", 0.0, 0.8333, 0.2208], ["N", 1.0, 0.3333, 0.2208], ["H", 0.3333, 1.0, 0.2412], ["H", 0.1667, 0.1667, 0.2412], ["H", 0.3333, 0.5, 0.2412], ["H", 0.5, 0.8333, 0.2412], ["H", 0.6667, 0.6667, 0.2412], ["H", 0.6667, 0.1667, 0.2412], ["H", 0.8333, 0.5, 0.2412], ["H", 0.0, 0.8333, 0.2412], ["H", 1.0, 0.3333, 0.2412], ["B", 0.1043, 0.9469, 0.9505], ["Ca", 0.3051, 0.4997, 0.6211], ["O", 0.0006, 0.4689, 0.7257], ["Ca", 0.7444, 0.6698, 0.7549], ["Ca", 0.3933, 0.4998, 0.6847], ["Ca", 0.3895, 0.0607, 0.9397], ["B", 0.4029, 0.3675, 0.8766], ["B", 0.9796, 0.2315, 0.9516], ["O", 0.6472, 0.1914, 0.6981], ["B", 0.8704, 0.5327, 0.9542], ["B", 0.1376, 0.0531, 0.6806], ["O", 0.8415, 0.3315, 0.8561], ["Ca", 0.2074, 0.7786, 0.796], ["B", 0.8986, 0.8208, 0.6111], ["Ca", 0.031, 0.4823, 0.8278], ["O", 0.326, 0.3537, 0.8963], ["O", 0.4741, 0.5164, 0.9622], ["O", 0.1027, 0.5818, 0.7662], ["O", 0.179, 0.9927, 0.6623], ["O", 0.3714, 0.9604, 0.821], ["O", 0.1403, 0.6229, 0.6363], ["Ca", 0.2138, 0.2639, 0.7337], ["Ca", 0.7833, 0.4161, 0.7127], ["B", 0.2224, 0.5645, 0.7617], ["B", 0.1544, 0.272, 0.6708], ["O", 0.8682, 0.195, 0.5983], ["O", 0.7804, 0.0039, 0.7181], ["O", 0.033, 0.514, 0.5964], ["B", 0.8837, 0.1536, 0.8121], ["O", 0.5931, 0.7841, 0.7624], ["Ca", 0.0303, 0.9966, 0.7782], ["O", 0.4233, 0.3452, 0.7118], ["Ca", 0.7043, 0.835, 0.8115], ["O", 0.4328, 0.1015, 0.7528], ["O", 0.8531, 0.1744, 0.9644], ["O", 0.994, 0.2733, 0.6385], ["O", 0.168, 0.8813, 0.9632], ["O", 0.9735, 0.1975, 0.925], ["B", 0.4663, 0.0854, 0.8205], ["O", 0.1101, 0.3048, 0.9638], ["B", 0.5549, 0.7705, 0.6507], ["O", 0.0633, 0.1214, 0.6711], ["O", 0.1957, 0.9248, 0.7651], ["O", 0.3393, 0.6703, 0.6948], ["O", 0.8899, 0.7935, 0.6373], ["B", 0.624, 0.1982, 0.6711], ["B", 0.5893, 0.9258, 0.9511], ["O", 0.3438, 0.6944, 0.7655], ["O", 0.4797, 0.3798, 0.8572], ["Ca", 0.0982, 0.526, 0.6839], ["O", 0.1419, 0.9961, 0.9254], ["B", 0.661, 0.3277, 0.9399], ["O", 0.7416, 0.5176, 0.802], ["Ca", 0.8647, 0.3872, 0.6322], ["O", 0.7773, 0.6291, 0.8679], ["B", 0.3188, 0.7829, 0.7], ["O", 0.1224, 0.2908, 0.5987], ["O", 0.6141, 0.9437, 0.9245], ["Ca", 0.4024, 0.1196, 0.7022], ["O", 0.7036, 0.1812, 0.6521], ["O", 0.4919, 0.9557, 0.5968], ["O", 0.4273, 0.9056, 0.7095], ["O", 0.6555, 0.8623, 0.9644], ["O", 0.8809, 0.0438, 0.7995], ["Ca", 0.6539, 0.5524, 0.6252], ["O", 0.501, 0.8365, 0.6342], ["O", 0.9684, 0.2891, 0.8059], ["O", 0.3353, 0.1391, 0.5995], ["O", 0.3433, 0.6492, 0.9629], ["B", 0.8645, 0.6452, 0.8043], ["O", 0.6254, 0.4434, 0.7402], ["O", 0.1704, 0.0617, 0.7071], ["O", 0.5689, 0.5921, 0.7168], ["B", 0.8863, 0.0023, 0.7325], ["Ca", 0.8365, 0.951, 0.9323], ["O", 0.756, 0.8181, 0.8919], ["Ca", 0.1703, 0.122, 0.6258], ["O", 0.5081, 0.6297, 0.6478], ["B", 0.4533, 0.8291, 0.6088], ["O", 0.7844, 0.1109, 0.833], ["B", 0.5368, 0.4579, 0.7231], ["O", 0.4731, 0.6752, 0.8016], ["B", 0.3026, 0.0661, 0.7624], ["B", 0.4102, 0.5844, 0.9603], ["O", 0.8927, 0.5154, 0.6707], ["B", 0.1111, 0.6393, 0.6105], ["Ca", 0.8184, 0.0767, 0.6709], ["O", 0.515, 0.2168, 0.6633], ["Ca", 0.8023, 0.2564, 0.9078], ["Ca", 0.6888, 0.4209, 0.8436], ["O", 0.86, 0.7654, 0.7964], ["O", 0.1845, 0.763, 0.6961], ["Ca", 0.5852, 0.8834, 0.8811], ["O", 0.4759, 0.4925, 0.5986], ["O", 0.6218, 0.3032, 0.9658], ["O", 0.7915, 0.4449, 0.9326], ["O", 0.2122, 0.444, 0.7564], ["B", 0.0097, 0.5614, 0.7444], ["O", 0.6823, 0.3611, 0.6026], ["O", 0.266, 0.1637, 0.7691], ["Ca", 0.0523, 0.752, 0.656], ["O", 0.9353, 0.6282, 0.7439], ["Ca", 0.614, 0.0663, 0.7366], ["O", 0.894, 0.8817, 0.7372], ["O", 0.1379, 0.7675, 0.6001], ["O", 0.9877, 0.122, 0.7447], ["O", 0.2618, 0.3265, 0.6528], ["Ca", 0.6055, 0.3096, 0.7752], ["B", 0.4042, 0.6865, 0.8257], ["O", 0.9702, 0.5075, 0.9642], ["O", 0.563, 0.2115, 0.8195], ["Ca", 0.0814, 0.8427, 0.7259], ["Ca", 0.2065, 0.2267, 0.9315], ["O", 0.5022, 0.7537, 0.845], ["O", 0.0016, 0.9694, 0.9634], ["O", 0.3239, 0.1869, 0.963], ["O", 0.1498, 0.3473, 0.6918], ["O", 0.5923, 0.2339, 0.9204], ["O", 0.9842, 0.6519, 0.8142], ["O", 0.3728, 0.7024, 0.5963], ["O", 0.9805, 0.9544, 0.5998], ["O", 0.836, 0.6278, 0.9634], ["Ca", 0.9596, 0.299, 0.7598], ["B", 0.4711, 0.7153, 0.7753], ["Ca", 0.5185, 0.1486, 0.6211], ["Ca", 0.5732, 0.7948, 0.712], ["O", 0.65, 0.8517, 0.6691], ["B", 0.7739, 0.1875, 0.8542], ["B", 0.7672, 0.7214, 0.8802], ["O", 0.7504, 0.2661, 0.7546], ["O", 0.8129, 0.706, 0.5948], ["B", 0.9936, 0.2523, 0.6118], ["O", 0.5074, 0.9699, 0.9641], ["O", 0.2657, 0.6394, 0.8252], ["O", 0.6958, 0.1077, 0.875]]}, "structure_after_r2scan": {"lattice_angstrom": [[9.567, 5.524, 0.0], [-9.567, 5.524, 0.0], [0.0, 0.0, 49.95]], "sites_fractional": [["Ga", 0.0057, 0.504, 0.5605], ["Ga", 0.1667, 0.8271, 0.5635], ["Ga", 0.0018, 0.9943, 0.5628], ["Ga", 0.1604, 0.3271, 0.5612], ["Ga", 0.3392, 0.671, 0.56], ["Ga", 0.3369, 0.1647, 0.5641], ["Ga", 0.4955, 0.4941, 0.5631], ["Ga", 0.6687, 0.8305, 0.5546], ["Ga", 0.4993, 0.9978, 0.5603], ["Ga", 0.671, 0.342, 0.5657], ["Ga", 0.8343, 0.6709, 0.56], ["Ga", 0.837, 0.1716, 0.5624], ["N", 0.1728, 0.6687, 0.5478], ["N", 0.3308, 0.9949, 0.5493], ["N", 0.1666, 0.1627, 0.5498], ["N", 0.3289, 0.4971, 0.5495], ["N", 0.505, 0.8353, 0.5468], ["N", 0.5022, 0.3317, 0.5496], ["N", 0.6622, 0.6612, 0.5474], ["N", 0.8366, 0.0012, 0.5497], ["N", 0.6683, 0.17, 0.5507], ["N", 0.8365, 0.5036, 0.5496], ["N", 0.005, 0.8331, 0.5485], ["N", 1.0, 0.3349, 0.5478], ["Ga", 0.1672, 0.6676, 0.5095], ["Ga", 0.3317, 0.9993, 0.5104], ["Ga", 0.1676, 0.1661, 0.5105], ["Ga", 0.3327, 0.4991, 0.5102], ["Ga", 0.4992, 0.8338, 0.5082], ["Ga", 0.5005, 0.3325, 0.5108], ["Ga", 0.6654, 0.6636, 0.5087], ["Ga", 0.8361, 0.0025, 0.5095], ["Ga", 0.6672, 0.1685, 0.5109], ["Ga", 0.8329, 0.4994, 0.5103], ["Ga", 0.0017, 0.8337, 0.5098], ["Ga", 0.0006, 0.3342, 0.5095], ["N", 0.0, 0.5, 0.4969], ["N", 0.1667, 0.8333, 0.4969], ["N", 0.0, 0.0, 0.4969], ["N", 0.1667, 0.3333, 0.4969], ["N", 0.3333, 0.6667, 0.4969], ["N", 0.3333, 0.1667, 0.4969], ["N", 0.5, 0.5, 0.4969], ["N", 0.6667, 0.8333, 0.4969], ["N", 0.5, 0.0, 0.4969], ["N", 0.6667, 0.3333, 0.4969], ["N", 0.8333, 0.6667, 0.4969], ["N", 0.8333, 0.1667, 0.4969], ["Ga", 0.0, 0.5, 0.4577], ["Ga", 0.1667, 0.8333, 0.4577], ["Ga", 0.0, 0.0, 0.4577], ["Ga", 0.1667, 0.3333, 0.4577], ["Ga", 0.3333, 0.6667, 0.4577], ["Ga", 0.3333, 0.1667, 0.4577], ["Ga", 0.5, 0.5, 0.4577], ["Ga", 0.6667, 0.8333, 0.4577], ["Ga", 0.5, 0.0, 0.4577], ["Ga", 0.6667, 0.3333, 0.4577], ["Ga", 0.8333, 0.6667, 0.4577], ["Ga", 0.8333, 0.1667, 0.4577], ["N", 0.1667, 0.6667, 0.4449], ["N", 0.3333, 1.0, 0.4449], ["N", 0.1667, 0.1667, 0.4449], ["N", 0.3333, 0.5, 0.4449], ["N", 0.5, 0.8333, 0.4449], ["N", 0.5, 0.3333, 0.4449], ["N", 0.6667, 0.6667, 0.4449], ["N", 0.8333, 1.0, 0.4449], ["N", 0.6667, 0.1667, 0.4449], ["N", 0.8333, 0.5, 0.4449], ["N", 0.0, 0.8333, 0.4449], ["N", 1.0, 0.3333, 0.4449], ["Ga", 0.1667, 0.6667, 0.4057], ["Ga", 0.3333, 1.0, 0.4057], ["Ga", 0.1667, 0.1667, 0.4057], ["Ga", 0.3333, 0.5, 0.4057], ["Ga", 0.5, 0.8333, 0.4057], ["Ga", 0.5, 0.3333, 0.4057], ["Ga", 0.6667, 0.6667, 0.4057], ["Ga", 0.8333, 1.0, 0.4057], ["Ga", 0.6667, 0.1667, 0.4057], ["Ga", 0.8333, 0.5, 0.4057], ["Ga", 0.0, 0.8333, 0.4057], ["Ga", 1.0, 0.3333, 0.4057], ["N", 0.0, 0.5, 0.3929], ["N", 0.1667, 0.8333, 0.3929], ["N", 0.0, 0.0, 0.3929], ["N", 0.1667, 0.3333, 0.3929], ["N", 0.3333, 0.6667, 0.3929], ["N", 0.3333, 0.1667, 0.3929], ["N", 0.5, 0.5, 0.3929], ["N", 0.6667, 0.8333, 0.3929], ["N", 0.5, 0.0, 0.3929], ["N", 0.6667, 0.3333, 0.3929], ["N", 0.8333, 0.6667, 0.3929], ["N", 0.8333, 0.1667, 0.3929], ["Ga", 0.0, 0.5, 0.3537], ["Ga", 0.1667, 0.8333, 0.3537], ["Ga", 0.0, 0.0, 0.3537], ["Ga", 0.1667, 0.3333, 0.3537], ["Ga", 0.3333, 0.6667, 0.3537], ["Ga", 0.3333, 0.1667, 0.3537], ["Ga", 0.5, 0.5, 0.3537], ["Ga", 0.6667, 0.8333, 0.3537], ["Ga", 0.5, 0.0, 0.3537], ["Ga", 0.6667, 0.3333, 0.3537], ["Ga", 0.8333, 0.6667, 0.3537], ["Ga", 0.8333, 0.1667, 0.3537], ["N", 0.1667, 0.6667, 0.3409], ["N", 0.3333, 1.0, 0.3409], ["N", 0.1667, 0.1667, 0.3409], ["N", 0.3333, 0.5, 0.3409], ["N", 0.5, 0.8333, 0.3409], ["N", 0.5, 0.3333, 0.3409], ["N", 0.6667, 0.6667, 0.3409], ["N", 0.8333, 1.0, 0.3409], ["N", 0.6667, 0.1667, 0.3409], ["N", 0.8333, 0.5, 0.3409], ["N", 0.0, 0.8333, 0.3409], ["N", 1.0, 0.3333, 0.3409], ["H", 0.3333, 1.0, 0.3205], ["H", 0.1667, 0.1667, 0.3205], ["H", 0.3333, 0.5, 0.3205], ["H", 0.5, 0.8333, 0.3205], ["H", 0.6667, 0.6667, 0.3205], ["H", 0.6667, 0.1667, 0.3205], ["H", 0.8333, 0.5, 0.3205], ["H", 0.0, 0.8333, 0.3205], ["H", 1.0, 0.3333, 0.3205], ["Ga", 0.9952, 0.502, 0.9999], ["Ga", 0.165, 0.8392, 0.9992], ["Ga", 1.0, 0.9964, 0.001], ["Ga", 0.1588, 0.3288, 0.0008], ["Ga", 0.3299, 0.6668, 0.002], ["Ga", 0.3326, 0.1701, 0.9986], ["Ga", 0.5, 0.4969, 0.0004], ["Ga", 0.6664, 0.8376, 0.9996], ["Ga", 0.5019, 0.9977, 0.9999], ["Ga", 0.6619, 0.3348, 0.0018], ["Ga", 0.8359, 0.6642, 0.999], ["Ga", 0.8364, 0.1722, 0.0009], ["N", 0.1653, 0.6705, 0.0117], ["N", 0.337, 0.0023, 0.012], ["N", 0.1637, 0.1653, 0.0132], ["N", 0.3301, 0.4975, 0.0124], ["N", 0.4984, 0.8308, 0.0134], ["N", 0.4946, 0.3336, 0.0142], ["N", 0.6676, 0.6687, 0.0108], ["N", 0.8341, 0.0019, 0.0126], ["N", 0.6662, 0.1668, 0.0123], ["N", 0.83, 0.499, 0.0142], ["N", 0.9976, 0.8301, 0.0137], ["N", 0.9996, 0.3394, 0.0138], ["Ga", 0.1658, 0.6675, 0.0516], ["Ga", 0.334, 0.0007, 0.0513], ["Ga", 0.1667, 0.1664, 0.0519], ["Ga", 0.3328, 0.4989, 0.0519], ["Ga", 0.5003, 0.8336, 0.0523], ["Ga", 0.4986, 0.333, 0.0525], ["Ga", 0.6676, 0.6671, 0.0511], ["Ga", 0.8339, 0.0003, 0.0518], ["Ga", 0.6666, 0.1667, 0.0518], ["Ga", 0.8331, 0.5002, 0.0523], ["Ga", 0.9996, 0.8324, 0.0521], ["Ga", 0.0001, 0.3346, 0.0523], ["N", 0.0, 0.5, 0.0648], ["N", 0.1667, 0.8333, 0.0648], ["N", 0.0, 0.0, 0.0648], ["N", 0.1667, 0.3333, 0.0648], ["N", 0.3333, 0.6667, 0.0648], ["N", 0.3333, 0.1667, 0.0648], ["N", 0.5, 0.5, 0.0648], ["N", 0.6667, 0.8333, 0.0648], ["N", 0.5, 0.0, 0.0648], ["N", 0.6667, 0.3333, 0.0648], ["N", 0.8333, 0.6667, 0.0648], ["N", 0.8333, 0.1667, 0.0648], ["Ga", 0.0, 0.5, 0.104], ["Ga", 0.1667, 0.8333, 0.104], ["Ga", 0.0, 0.0, 0.104], ["Ga", 0.1667, 0.3333, 0.104], ["Ga", 0.3333, 0.6667, 0.104], ["Ga", 0.3333, 0.1667, 0.104], ["Ga", 0.5, 0.5, 0.104], ["Ga", 0.6667, 0.8333, 0.104], ["Ga", 0.5, 0.0, 0.104], ["Ga", 0.6667, 0.3333, 0.104], ["Ga", 0.8333, 0.6667, 0.104], ["Ga", 0.8333, 0.1667, 0.104], ["N", 0.1667, 0.6667, 0.1168], ["N", 0.3333, 1.0, 0.1168], ["N", 0.1667, 0.1667, 0.1168], ["N", 0.3333, 0.5, 0.1168], ["N", 0.5, 0.8333, 0.1168], ["N", 0.5, 0.3333, 0.1168], ["N", 0.6667, 0.6667, 0.1168], ["N", 0.8333, 1.0, 0.1168], ["N", 0.6667, 0.1667, 0.1168], ["N", 0.8333, 0.5, 0.1168], ["N", 0.0, 0.8333, 0.1168], ["N", 1.0, 0.3333, 0.1168], ["Ga", 0.1667, 0.6667, 0.156], ["Ga", 0.3333, 1.0, 0.156], ["Ga", 0.1667, 0.1667, 0.156], ["Ga", 0.3333, 0.5, 0.156], ["Ga", 0.5, 0.8333, 0.156], ["Ga", 0.5, 0.3333, 0.156], ["Ga", 0.6667, 0.6667, 0.156], ["Ga", 0.8333, 1.0, 0.156], ["Ga", 0.6667, 0.1667, 0.156], ["Ga", 0.8333, 0.5, 0.156], ["Ga", 0.0, 0.8333, 0.156], ["Ga", 1.0, 0.3333, 0.156], ["N", 0.0, 0.5, 0.1688], ["N", 0.1667, 0.8333, 0.1688], ["N", 0.0, 0.0, 0.1688], ["N", 0.1667, 0.3333, 0.1688], ["N", 0.3333, 0.6667, 0.1688], ["N", 0.3333, 0.1667, 0.1688], ["N", 0.5, 0.5, 0.1688], ["N", 0.6667, 0.8333, 0.1688], ["N", 0.5, 0.0, 0.1688], ["N", 0.6667, 0.3333, 0.1688], ["N", 0.8333, 0.6667, 0.1688], ["N", 0.8333, 0.1667, 0.1688], ["Ga", 0.0, 0.5, 0.208], ["Ga", 0.1667, 0.8333, 0.208], ["Ga", 0.0, 0.0, 0.208], ["Ga", 0.1667, 0.3333, 0.208], ["Ga", 0.3333, 0.6667, 0.208], ["Ga", 0.3333, 0.1667, 0.208], ["Ga", 0.5, 0.5, 0.208], ["Ga", 0.6667, 0.8333, 0.208], ["Ga", 0.5, 0.0, 0.208], ["Ga", 0.6667, 0.3333, 0.208], ["Ga", 0.8333, 0.6667, 0.208], ["Ga", 0.8333, 0.1667, 0.208], ["N", 0.1667, 0.6667, 0.2208], ["N", 0.3333, 1.0, 0.2208], ["N", 0.1667, 0.1667, 0.2208], ["N", 0.3333, 0.5, 0.2208], ["N", 0.5, 0.8333, 0.2208], ["N", 0.5, 0.3333, 0.2208], ["N", 0.6667, 0.6667, 0.2208], ["N", 0.8333, 1.0, 0.2208], ["N", 0.6667, 0.1667, 0.2208], ["N", 0.8333, 0.5, 0.2208], ["N", 0.0, 0.8333, 0.2208], ["N", 1.0, 0.3333, 0.2208], ["H", 0.3333, 1.0, 0.2412], ["H", 0.1667, 0.1667, 0.2412], ["H", 0.3333, 0.5, 0.2412], ["H", 0.5, 0.8333, 0.2412], ["H", 0.6667, 0.6667, 0.2412], ["H", 0.6667, 0.1667, 0.2412], ["H", 0.8333, 0.5, 0.2412], ["H", 0.0, 0.8333, 0.2412], ["H", 1.0, 0.3333, 0.2412], ["B", 0.1022, 0.9439, 0.9511], ["Ca", 0.3161, 0.5096, 0.6206], ["O", 0.0315, 0.4875, 0.7263], ["Ca", 0.7868, 0.6957, 0.7507], ["Ca", 0.414, 0.5232, 0.6836], ["Ca", 0.3778, 0.0468, 0.938], ["B", 0.4846, 0.3824, 0.8863], ["B", 0.9896, 0.2322, 0.952], ["O", 0.6693, 0.2183, 0.6977], ["B", 0.8731, 0.5389, 0.9538], ["B", 0.1542, 0.0751, 0.6812], ["O", 0.8835, 0.3694, 0.8505], ["Ca", 0.1933, 0.8084, 0.7977], ["B", 0.9059, 0.8268, 0.6109], ["Ca", 0.0755, 0.4831, 0.8251], ["O", 0.3781, 0.3442, 0.9007], ["O", 0.4729, 0.5193, 0.9619], ["O", 0.1654, 0.6526, 0.7603], ["O", 0.1877, 0.0067, 0.6631], ["O", 0.3537, 0.0131, 0.8213], ["O", 0.1578, 0.6382, 0.6359], ["Ca", 0.2311, 0.2984, 0.7344], ["Ca", 0.8153, 0.4401, 0.7129], ["B", 0.2626, 0.6023, 0.7606], ["B", 0.1721, 0.2909, 0.6709], ["O", 0.8757, 0.2013, 0.5982], ["O", 0.7975, 0.0262, 0.7192], ["O", 0.0423, 0.5225, 0.5968], ["B", 0.9032, 0.1408, 0.818], ["O", 0.6403, 0.7746, 0.7654], ["Ca", 0.0573, 0.0337, 0.7795], ["O", 0.4398, 0.3756, 0.7123], ["Ca", 0.7357, 0.7883, 0.8103], ["O", 0.4542, 0.1375, 0.7506], ["O", 0.8616, 0.1878, 0.9642], ["O", 0.004, 0.2835, 0.6381], ["O", 0.167, 0.8774, 0.9631], ["O", 0.9837, 0.1912, 0.926], ["B", 0.46, 0.132, 0.8203], ["O", 0.1194, 0.3068, 0.9642], ["B", 0.5707, 0.7874, 0.6504], ["O", 0.0783, 0.1412, 0.6715], ["O", 0.2227, 0.9649, 0.7653], ["O", 0.3619, 0.6927, 0.6947], ["O", 0.9014, 0.7973, 0.6369], ["B", 0.644, 0.223, 0.6707], ["B", 0.6073, 0.9419, 0.9496], ["O", 0.4018, 0.7114, 0.7604], ["O", 0.5872, 0.4236, 0.871], ["Ca", 0.1216, 0.5467, 0.6834], ["O", 0.1333, 0.9896, 0.9256], ["B", 0.6547, 0.3473, 0.9419], ["O", 0.7502, 0.5687, 0.797], ["Ca", 0.8755, 0.3974, 0.6322], ["O", 0.7944, 0.7049, 0.8506], ["B", 0.3401, 0.8051, 0.6999], ["O", 0.1305, 0.2991, 0.5984], ["O", 0.6465, 0.9769, 0.9236], ["Ca", 0.4285, 0.1608, 0.7024], ["O", 0.7138, 0.1927, 0.6516], ["O", 0.4941, 0.9652, 0.5965], ["O", 0.4466, 0.9278, 0.7098], ["O", 0.6632, 0.8683, 0.9628], ["O", 0.8881, 0.0187, 0.8086], ["Ca", 0.6615, 0.5609, 0.6256], ["O", 0.5212, 0.8553, 0.6333], ["O", 0.9872, 0.2686, 0.8068], ["O", 0.3404, 0.1469, 0.5997], ["O", 0.3445, 0.6538, 0.9628], ["B", 0.894, 0.6566, 0.8], ["O", 0.6544, 0.4697, 0.7367], ["O", 0.1967, 0.0959, 0.7072], ["O", 0.6012, 0.6201, 0.713], ["B", 0.9073, 0.0292, 0.7332], ["Ca", 0.8504, 0.9456, 0.9308], ["O", 0.7784, 0.8455, 0.8886], ["Ca", 0.1748, 0.1312, 0.6261], ["O", 0.5237, 0.6471, 0.6464], ["B", 0.4639, 0.8408, 0.6085], ["O", 0.8242, 0.1275, 0.8416], ["B", 0.5636, 0.4871, 0.7209], ["O", 0.4945, 0.6899, 0.8028], ["B", 0.3273, 0.1041, 0.7619], ["B", 0.4097, 0.5877, 0.96], ["O", 0.9137, 0.5279, 0.6704], ["B", 0.122, 0.6498, 0.6104], ["Ca", 0.8304, 0.0924, 0.6712], ["O", 0.5402, 0.2505, 0.663], ["Ca", 0.7808, 0.23, 0.9189], ["Ca", 0.7462, 0.4617, 0.8395], ["O", 0.948, 0.794, 0.7923], ["O", 0.2056, 0.7827, 0.6954], ["Ca", 0.6392, 0.9472, 0.8737], ["O", 0.4847, 0.4983, 0.5985], ["O", 0.6252, 0.3584, 0.9678], ["O", 0.7892, 0.4509, 0.9326], ["O", 0.2227, 0.4682, 0.7611], ["B", 0.0531, 0.5981, 0.7414], ["O", 0.6894, 0.3665, 0.6021], ["O", 0.295, 0.2043, 0.769], ["Ca", 0.0658, 0.7647, 0.6567], ["O", 0.9706, 0.6567, 0.7397], ["Ca", 0.6321, 0.0961, 0.7359], ["O", 0.9278, 0.9158, 0.736], ["O", 0.1443, 0.7754, 0.5997], ["O", 0.0023, 0.1496, 0.7467], ["O", 0.2778, 0.3417, 0.6525], ["Ca", 0.6151, 0.34, 0.7732], ["B", 0.4252, 0.7241, 0.8238], ["O", 0.9677, 0.5054, 0.9639], ["O", 0.5684, 0.252, 0.8183], ["Ca", 0.1195, 0.8785, 0.7259], ["Ca", 0.2159, 0.227, 0.9315], ["O", 0.5132, 0.7938, 0.8442], ["O", 0.0028, 0.969, 0.9643], ["O", 0.323, 0.1761, 0.9632], ["O", 0.1705, 0.3697, 0.6914], ["O", 0.5799, 0.2365, 0.9261], ["O", 0.9751, 0.6092, 0.8119], ["O", 0.3839, 0.7125, 0.5963], ["O", 0.9883, 0.9608, 0.5997], ["O", 0.8523, 0.6439, 0.9628], ["Ca", 0.9728, 0.3224, 0.7623], ["B", 0.5112, 0.7219, 0.7757], ["Ca", 0.5251, 0.1586, 0.6218], ["Ca", 0.5903, 0.8144, 0.7133], ["O", 0.6619, 0.8666, 0.6695], ["B", 0.8136, 0.2314, 0.8563], ["B", 0.7879, 0.771, 0.8703], ["O", 0.7666, 0.2934, 0.7553], ["O", 0.814, 0.7153, 0.5945], ["B", 0.0018, 0.2607, 0.6115], ["O", 0.5198, 0.9807, 0.9626], ["O", 0.2882, 0.6843, 0.8205], ["O", 0.7247, 0.1757, 0.8774]]}, "definitions": "The barrier for holes is the channel's valence edge less the insulator's, and that for electrons is the insulator's conduction edge less the channel's. By our own rule, the glass's valence edge passes over one filled level for every 20 anions, which in oxides usually puts it 0.2 to 0.7 eV under the highest, and with nitrogen can put it further. Its conduction edge passes over up to as many empty levels that are spread over fewer than ten atoms.", "run_times": ["r²SCAN and HSE06 on the channel's crystal (4 atoms): 11 s on 16 vCPUs (Intel Xeon).", "melt, quench and vibrations of the glass with PET-MAD, 6 runs (126 atoms): 2,785 to 2,914 s each on 4 vCPUs (AMD EPYC).", "r²SCAN relaxation of the glass in the DFT code, 6 runs (126 atoms): 351 to 1,269 s each on 16 vCPUs (AMD EPYC).", "levels of the glass in the DFT code, once with HSE06 and twice with dielectric-dependent PBE0, 6 runs (126 atoms): 346 to 601 s each on 16 vCPUs (AMD EPYC, Intel Xeon).", "melt and quench of the insulator on the channel with PET-MAD, 10 runs (303 atoms): 808 to 1,700 s each on 16 vCPUs (AMD EPYC, Intel Xeon).", "r²SCAN relaxation of the stack in the DFT code, 10 runs (393 atoms): 502 to 1,156 s each on 16 vCPUs (AMD EPYC, Intel Xeon)."]}